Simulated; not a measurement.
{"formula": "Ba2IrCuAl4", "space_group": "Amm2", "property": "surface energy and work function", "of": {"face": "(0 0 1)", "terminations": ["half a plane of Ba, with Ba at 0.99 Å, 2 Al at 2.89 Å and Ir at 3.22 Å beneath it as cut", "half a plane of Ba, with 2 Al at 1.86 Å and Cu at 2.31 Å beneath it as cut"]}, "method": {"name": "r²SCAN on a slab", "program": "dft", "known_error": "In our r²SCAN tests, work functions were 0.2 eV too low on average and up to 0.7 (37 faces of 16 crystals), and five elements' mean surface energies within 21% of measurement; compounds' are untested."}, "notes": ["The surface stress is rough: in our test on one face of a metal, it went from 0.8 to 1.9 N/m with the mesh and the thickness.", "The cut leaves half of one plane on each side, and a face that ends in a whole plane can have very different values.", "The cut breaks 29.1 Ba–Al (3.56 to 3.83 Å), 4.9 Ba–Ir (3.22 to 3.64 Å), 3.2 Ba–Ba (3.79 Å) and 3.2 Ba–Cu (3.30 Å) bonds per nm², for the two new faces together.", "The slab's two sides differ, so its energy and stress are their means, and any pair of numbers is in the order of the terminations.", "The slab is bare and stoichiometric. A learned potential (PET-OMat) chose its cut and starting positions, from which r²SCAN relaxed it, with its middle held. A reconstruction may have been missed, and no other thickness was tried.", "The values leave out spin–orbit coupling."], "values": {"mean_surface_energy_J_per_m2": 0.72, "work_function_eV": [2.23, 2.05], "mean_tensile_surface_stress_averaged_over_directions_N_per_m": 0.4, "outer_atoms_move_out_from_slab_middle_A": [{"Ba": -0.27}, {"Ba": -0.25}]}, "structure": {"cell": {"a": 7.313, "b": 4.229, "c": 12.365}, "sites": [["Ba", "2a", 0, 0, 0], ["Ba", "2b", 0.5, 0, 0.0805], ["Ir", "2a", 0, 0, 0.2607], ["Cu", "2b", 0.5, 0, 0.8134], ["Al", "4c", 0.185, 0, 0.7341], ["Al", "4c", 0.3139, 0, 0.3495]], "relaxed_in": "r²SCAN", "starting_structure": "a calculated one from the Open Quantum Materials Database", "slab": {"atoms": 48, "thickness_A": 18.5, "surface_cell": {"a": 7.31, "b": 8.46, "gamma": 90.0}}}, "ground_state": {"method": "r²SCAN", "program": "dft", "energy_above_hull_meV_per_atom": 6, "magnetic_order": "none"}, "notes_on_the_results": {"notes": ["Another cut of this face gives 0.69 J/m², as the mean of its two sides."]}, "run_times": {"this_property": ["The learned potential PET-OMat, first guess at the structure, which DFT may not use (8 atoms): 9 s on 4 vCPUs (AMD EPYC).", "The learned potential PET-OMat, screening and relaxations of candidate slabs, 3 runs (at most 112 atoms): from 29 s (1 face) to 2.5 min (13 faces) on 16 vCPUs (AMD EPYC), summing to 3.5 min.", "r²SCAN relaxation in a fixed cell, 5 runs (cell with vacuum): from 38 s (40 atoms, 15 k-points, 6 steps) to 94 s (48 atoms, 25 k-points, 6 steps) on 16 vCPUs, summing to 4.6 min.", "r²SCAN single point, 10 runs: from 12 s (8 atoms, 1,521 k-points) to 76 s (32 atoms, 65 k-points, cell with vacuum) on 16 vCPUs, summing to 7.7 min.", "Together these used 4.2 vCPU-hours.", "These runs were for 5 cuts of its faces together."]}}